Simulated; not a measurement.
{"formula": "Sb2(SO4)3", "space_group": "R-3", "property": "effective masses", "method": {"name": "r²SCAN without spin–orbit coupling or phonons, as the bare bands' conductivity masses, averaged over each edge's carriers at 300 K", "program": "The DFT code and BoltzTraP2 26.3.1", "known_error": "We have no test on bands as narrow as its holes', whose masses depend strongly on the functional, and whose real carriers often hop as small polarons, while in our tests the electrons' masses of 12 semiconductors were 8% off HSE06's."}, "notes": ["A carrier's mass is the harmonic mean over directions.", "The distance to the next band is the least at one k-point, among the states within 0.1 eV of the edge.", "Spin–orbit coupling on its heavy atoms can change the masses markedly.", "Coordinates of k are in the reciprocal axes of the conventional cell.", "The remaining notes are on the crystal's structure and ground state.", "The gap in r²SCAN is typically 20 to 30% too narrow, by our tests.", "With spin–orbit coupling a gap in r²SCAN is usually too narrow, so it needn't be nearer the real one than the gap without."], "caution": "The crystal's structure or ground state is in some doubt; see the notes after the results.", "values": {"electron_mass_mₑ": 2.8, "electron_masses_by_direction_mₑ": {"in the ab plane": 2.9, "along c": 2.7}, "electron_density_of_states_mass_mₑ": 6.7, "effective_density_of_conduction_states_at_300_K_per_cm3": 4.4e+20, "conduction_bottom_at": "zone-boundary point k = (0, 0, 1.5)", "distance_to_the_next_conduction_band_eV": 0.0, "hole_mass_mₑ": 5.8, "hole_masses_by_direction_mₑ": {"in the ab plane": 6.3, "along c": 4.9}, "hole_density_of_states_mass_mₑ": 7.5, "effective_density_of_valence_states_at_300_K_per_cm3": 5.2e+20, "valence_top_at": "zone-boundary point k = (0, 0, 1.5)", "distance_to_the_next_valence_band_eV": 0.01}, "structure": {"cell": {"a": 9.461, "c": 20.737}, "sites": [["Sb", "6c", 0, 0, 0.1295], ["Sb", "6c", 0, 0, 0.3618], ["S", "18f", -0.0092, 0.251, 0.7496], ["O", "18f", -0.0081, 0.8162, 0.187], ["O", "18f", 0.0109, 0.2496, 0.0857], ["O", "18f", 0.0355, 0.5137, 0.0687], ["O", "18f", 0.0713, 0.1968, 0.6996]], "relaxed_in": "r²SCAN", "starting_structure": "a calculated one from the Materials Project"}, "ground_state": {"method": "r²SCAN", "program": "dft", "energy_above_hull_meV_per_atom": 21, "magnetic_order": "none"}, "notes_on_the_results": {"notes": ["The remaining notes are on the crystal's structure and ground state.", "The crystal's relaxation moved far from the starting structure.", "The crystal lies 21 meV per atom above another structure of this formula, one from OQMD in space group P2_1/c."]}, "run_times": {"this_property": ["r²SCAN single point with band energies, 5 runs (34 atoms, 3×3×3 k-mesh): from 11 s (bands at 18 k-points) to 58 s (bands at 320 k-points) on 16 vCPUs (AMD EPYC), summing to 3.1 min.", "BoltzTraP2, band interpolation and Boltzmann transport (34 atoms, 9 bands, 401 irreducible k-points): 4 s on 4 vCPUs (Intel Xeon).", "Together these used 50 vCPU-minutes."]}}